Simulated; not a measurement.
{"formula": "KV2SbO8", "space_group": "Pnma", "property": "electric field gradients and quadrupole couplings", "method": {"name": "r²SCAN", "program": "dft", "known_error": "In our tests on 74 crystals, 83 quadrupole couplings of various elements lay typically 10% from the measured ones, and within 25% four times in five, though small ones can be far off."}, "notes": ["The gradients are for atoms at rest. Vzz is the tensor's principal value of largest size. A coupling is the size of eQVzz/h, for the isotope's tabulated quadrupole moment Q (Stone, IAEA, INDC(NDS)-0833, 2021). A site's number counts its element's sites in the structure's order.", "Spin–orbit coupling is left out, which can move the gradients at and beside Sb. In our tests it moved some heavy elements' by next to nothing, and Bi's in Bi₂Se₃ by over half.", "The remaining notes are on the crystal's structure and ground state.", "In a chromate or an alkali metal's vanadate, the gap in r²SCAN can be too wide, as four were by 15 to 23% in our tests."], "caution": "Some of these results are doubtful; see the notes after them.", "structure": {"cell": {"a": 14.799, "b": 5.548, "c": 8.6}, "sites": [["K", "4c", 0.118, 0.25, 0.0554], ["V", "4c", 0.2155, 0.25, 0.4845], ["V", "4c", 0.4753, 0.25, 0.791], ["Sb", "4c", 0.3792, 0.25, 0.1793], ["O", "4c", 0.1329, 0.25, 0.3653], ["O", "4c", 0.3175, 0.25, 0.3816], ["O", "4c", 0.3863, 0.25, 0.6849], ["O", "4c", 0.45, 0.25, 0.9861], ["O", "8d", 0.04, 0.5023, 0.7672], ["O", "8d", 0.2072, 0.5087, 0.6011]], "relaxed_in": "r²SCAN", "starting_structure": "a measured one from the Crystallography Open Database"}, "values": {"sites": {"K": {"Vzz_1e21_V_per_m2": -0.89, "asymmetry": 0.89, "isotope": "39K", "quadrupole_coupling_size_MHz": 1.3, "highest_NQR_line_MHz": 0.729}, "V1": {"Vzz_1e21_V_per_m2": 1.19, "asymmetry": 0.69, "isotope": "51V", "quadrupole_coupling_size_MHz": 1.5, "highest_NQR_line_MHz": 0.304}, "V2": {"Vzz_1e21_V_per_m2": 3.11, "asymmetry": 0.58, "isotope": "51V", "quadrupole_coupling_size_MHz": 3.91, "highest_NQR_line_MHz": 0.808}, "Sb": {"Vzz_1e21_V_per_m2": 0.89, "asymmetry": 0.08, "Vzz_axis": "towards a neighbouring O", "isotope": "121Sb", "quadrupole_coupling_size_MHz": 11.6, "highest_NQR_line_MHz": 3.49}, "O1": {"Vzz_1e21_V_per_m2": -1.15, "asymmetry": 0.29, "isotope": "17O", "quadrupole_coupling_size_MHz": 0.711, "highest_NQR_line_MHz": 0.21}, "O2": {"Vzz_1e21_V_per_m2": 8.33, "asymmetry": 0.23, "isotope": "17O", "quadrupole_coupling_size_MHz": 5.16, "highest_NQR_line_MHz": 1.53}, "O3": {"Vzz_1e21_V_per_m2": -0.48, "asymmetry": 0.44, "isotope": "17O", "quadrupole_coupling_size_MHz": 0.299, "highest_NQR_line_MHz": 0.087}, "O4": {"Vzz_1e21_V_per_m2": 8.17, "asymmetry": 0.39, "isotope": "17O", "quadrupole_coupling_size_MHz": 5.06, "highest_NQR_line_MHz": 1.47}, "O5": {"Vzz_1e21_V_per_m2": 8.86, "asymmetry": 0.27, "isotope": "17O", "quadrupole_coupling_size_MHz": 5.48, "highest_NQR_line_MHz": 1.62}, "O6": {"Vzz_1e21_V_per_m2": 8.26, "asymmetry": 0.26, "isotope": "17O", "quadrupole_coupling_size_MHz": 5.11, "highest_NQR_line_MHz": 1.51}}}, "ground_state": {"method": "r²SCAN", "program": "dft", "energy_above_hull_meV_per_atom": 0, "magnetic_order": "none"}, "notes_on_the_results": {"notes": ["Among the atoms of Sb, Vzz lies along 2 different directions.", "By Löwdin's projections, Sb's p orbital along the axis of Vzz holds 0.57 electrons, and the two across it 0.57 each on average. These counts move charge from anions to cations, so they compare only between sites with like neighbours, and to about 0.03 electron. In our tests an imbalance of under 0.2 electron followed the gradient poorly.", "Where the asymmetry is near 1, Vzz's sign and axis say little."]}, "run_times": {"this_property": ["r²SCAN single point with electric field gradients (48 atoms, 60 k-points): 30 s on 16 vCPUs (AMD EPYC).", "r²SCAN single point (48 atoms, 60 k-points): 37 s on 16 vCPUs (AMD EPYC).", "Together these used 18 vCPU-minutes."]}}